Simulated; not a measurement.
{"formula": "Cs2PbBr2F2", "space_group": "I4/mmm", "property": "relaxed structure and formation energy", "method": {"name": "r²SCAN+rVV10", "program": "dft"}, "notes": ["A learned potential took the relaxation's first steps, and DFT finished it. No distortion of lower symmetry was looked for, except any that an order of spins or orbitals brings, so the crystal may be unstable against one.", "The values with spin–orbit coupling rest on a further run, with no atom moved. All the others leave it out. In our tests on four compounds of Pb, formation energies lay 0.12 eV per atom below measured enthalpies on average without the coupling, and 0.03 below with it.", "The hull is built from a list of measured and predicted phases of these elements, in the same method. Most of those were relaxed by a learned potential and then loosely by DFT, which in a few left the potential's cell as it was.", "Without spin–orbit coupling, which lowers free atoms of Tl, Pb, Bi and Po, the cohesive energy is too high.", "The formation energy is relative to bcc Cs, fcc Pb, solid Br₂ and F₂ molecules.", "Our list of phases has no other structure of this formula, so none was compared.", "Without spin–orbit coupling, the gap in r²SCAN+rVV10 of a halide of Tl or Pb is typically about 10% too narrow.", "With spin–orbit coupling a gap in r²SCAN+rVV10 is usually too narrow, so it needn't be nearer the real one than the gap without."], "values": {"formation_energy_eV_per_atom": -2.247, "energy_above_hull_meV_per_atom": 40, "cohesive_energy_eV_per_atom": 3.59, "band_gap_eV": 3.59, "gap_is_direct": true, "least_direct_gap_eV": 3.59, "density_g_per_cm3": 5.22, "volume_Å3_per_atom": 30.5, "magnetic_order": "none", "formation_energy_with_spin_orbit_eV_per_atom": -2.2, "band_gap_with_spin_orbit_eV": 2.74, "least_direct_gap_with_spin_orbit_eV": 2.74, "dimensions_of_bonding": 3, "is_polar": false, "nearest_neighbours_Å": {"Pb–F": 2.46, "Pb–Br": 3.02, "Cs–F": 3.29}, "neighbours": {"Cs": "4 F at 3.29 Å and 5 Br at 3.59 Å", "Pb": "4 F at 2.46 Å and 2 Br at 3.02 Å [PbF₄Br₂ octahedron]", "Br": "1 Pb at 3.02 Å and 5 Cs at 3.59 Å", "F": "2 Pb at 2.46 Å (180° apart) and 4 Cs at 3.29 Å"}, "lowest_mixture_of_other_formulas": [{"formula": "CsBr", "space_group": "Pm-3m", "share_of_atoms": 0.571, "formation_energy_eV_per_atom": -2.06, "structure_is_from": "the Materials Project"}, {"formula": "PbF2", "space_group": "Pnma", "share_of_atoms": 0.429, "formation_energy_eV_per_atom": -2.591, "structure_is_from": "the Materials Project"}], "energy_above_that_mixture_meV_per_atom": 40}, "structure": {"cell": {"a": 4.929, "c": 17.57}, "sites": [["Cs", "4e", 0, 0, 0.3763], ["Pb", "2a", 0, 0, 0], ["Br", "4e", 0, 0, 0.1718], ["F", "4c", 0, 0.5, 0]], "relaxed_in": "r²SCAN+rVV10", "before_relaxation": {"source": "a calculated one from the Alexandria database", "space_group": "I4/mmm", "cell": {"a": 5.03, "c": 18.339}, "sites": [["Cs", "4e", 0, 0, 0.3717], ["Pb", "2a", 0, 0, 0], ["Br", "4e", 0, 0, 0.1671], ["F", "4c", 0, 0.5, 0]]}}, "notes_on_the_results": {"notes": ["Through its 2 Br and 4 F, Pb shares corners with 4 Pb (Pb–F–Pb 180°). That count leaves out Cs.", "No moments survive from a start with parallel spins.", "The band gap is direct, at the zone-boundary point k = (0.5, 0.5, 0). The valence bands are as high at the zone-boundary point k = (0.5, 0.5, 0.5), to within 0.01 eV. Here k is in the reciprocal axes of the conventional cell."], "on_the_method": {"known_error": "On compounds with a large volume per atom in our tests, it missed measured formation enthalpies by 0.06 eV per atom and volumes by 1.7% on average. Its competing phases and elements may have used any of our builds. Put on one zero, their energies agreed within 0.13 meV per atom in nine of ten, but about one magnetic run in fifty ended in another state."}}, "run_times": {"relaxation_and_ground_state": ["The learned potential PET-MAD, first guess at the structure, which DFT may not use (7 atoms): 20 s on 4 vCPUs (Intel Xeon).", "r²SCAN+rVV10 single point, 3 runs (7 atoms): from 4 s (32 k-points) to 8 s (75 k-points, spin-polarised) on 4 vCPUs (Intel Xeon), summing to 19 s.", "r²SCAN+rVV10 relaxation (7 atoms, 75 k-points, 6 steps): 9 s on 4 vCPUs (Intel Xeon).", "r²SCAN+rVV10 single point with band energies, 3 runs (7 atoms, 75 k-points): from 5 s (bands at 10 k-points) to 10 s (bands at 51 k-points) on 4 vCPUs (Intel Xeon), summing to 22 s.", "r²SCAN+rVV10+SOC single point with band energies (7 atoms, 32 k-points, bands at 10 k-points): 10 s on 4 vCPUs (Intel Xeon).", "r²SCAN+rVV10+SOC single point with band energies (7 atoms, 32 k-points, with a search for the band edges over many further k-points): 8 s on 16 vCPUs (Intel Xeon).", "Together these used 7.5 vCPU-minutes."]}}